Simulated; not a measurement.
{"formula": "C14H19N2O2", "space_group": "Cc", "property": "relaxed structure and formation energy", "method": {"name": "r²SCAN+rVV10", "program": "dft", "known_error": "On molecular and organic crystals with hydrogen in our tests, none with a Hubbard U, it put 14 formation energies 0.1 eV per atom below their measured enthalpies, and made volumes 5% too small, on average. Its competing phases and elements may have used any of our builds. Put on one zero, their energies agreed within 0.13 meV per atom in nine of ten, but about one magnetic run in fifty ended in another state."}, "notes": ["The hull is built from a list of measured and predicted phases of these elements, in the same method. Most of those were relaxed by a learned potential and then loosely by DFT, which in a few left the potential's cell as it was.", "The formation energy leaves out zero-point energy, which matters with so much hydrogen, and in our tests those of compounds rich in N–H bonds lay 0.06 to 0.19 eV per atom below their measured enthalpies.", "The cohesive energy is relative to free atoms, and not to free molecules.", "An organic compound can lie far above the hull and still keep, since its bonds change only over high barriers.", "The groups are judged by their atoms' distances, and leave out bonds to metals.", "A label such as C1 counts that element's sites, in the structure's order.", "The formation energy is relative to graphite, H₂ molecules, O₂ molecules and N₂ molecules.", "Our list of phases has no other structure of this formula, so none was compared.", "r²SCAN+rVV10 can choose the wrong magnetic order, or give one to a crystal that really has none."], "caution": "Some of these results are doubtful; see the notes after them.", "structure": {"cell": {"a": 13.946, "b": 8.459, "c": 10.971, "beta": 89.45}, "sites": [["C", "4a", 0, 0.0439, 0], ["C", "4a", 0.0069, 0.3261, 0.3606], ["C", "4a", 0.0486, 0.0552, 0.4008], ["C", "4a", 0.0799, 0.4205, 0.5583], ["C", "4a", 0.0962, 0.3391, 0.4357], ["C", "4a", 0.1019, 0.0501, 0.8095], ["C", "4a", 0.1801, 0.4145, 0.3663], ["C", "4a", 0.2791, 0.2653, 0.068], ["C", "4a", 0.339, 0.1852, 0.1637], ["C", "4a", 0.35, 0.2442, 0.7197], ["C", "4a", 0.3778, 0.0861, 0.7356], ["C", "4a", 0.4007, 0.3664, 0.7729], ["C", "4a", 0.4557, 0.0497, 0.8103], ["C", "4a", 0.4809, 0.3306, 0.8416], ["H", "4a", 0.0232, 0.3619, 0.6101], ["H", "4a", 0.0526, 0.1169, 0.0471], ["H", "4a", 0.0517, 0.1338, 0.7694], ["H", "4a", 0.0597, 0.4561, 0.0443], ["H", "4a", 0.1341, 0.0201, 0.2365], ["H", "4a", 0.1456, 0.417, 0.6116], ["H", "4a", 0.1588, 0.1149, 0.8556], ["H", "4a", 0.1674, 0.4589, 0.855], ["H", "4a", 0.1886, 0.3611, 0.2764], ["H", "4a", 0.2464, 0.3977, 0.4167], ["H", "4a", 0.2784, 0.3921, 0.0844], ["H", "4a", 0.2059, 0.2194, 0.0666], ["H", "4a", 0.2764, 0.0192, 0.6123], ["H", "4a", 0.289, 0.2686, 0.6618], ["H", "4a", 0.311, 0.2435, -0.0219], ["H", "4a", 0.3799, 0.4885, 0.7584], ["H", "4a", 0.4471, 0.3781, 0.4584], ["H", "4a", 0.4643, 0.4685, 0.0671], ["H", "4a", 0.4761, 0.0721, 0.3244], ["O", "4a", 0.1911, 0.1244, 0.513], ["O", "4a", 0.3958, 0.2584, 0.2275], ["N", "4a", 0.117, 0.1686, 0.4564], ["N", "4a", 0.3264, 0.0263, 0.1693]], "relaxed_in": "r²SCAN+rVV10", "before_relaxation": {"source": "a measured one from the Crystallography Open Database", "space_group": "Cc", "cell": {"a": 14.325, "b": 8.536, "c": 11.513, "beta": 91.56}, "sites": [["C", "4a", 0, 0.0472, 0], ["C", "4a", 0.0047, 0.3167, 0.3597], ["C", "4a", 0.0454, 0.0504, 0.4064], ["C", "4a", 0.0755, 0.4208, 0.5499], ["C", "4a", 0.0922, 0.3346, 0.4362], ["C", "4a", 0.0984, 0.0516, 0.8229], ["C", "4a", 0.1741, 0.4052, 0.3726], ["C", "4a", 0.279, 0.2509, 0.0741], ["C", "4a", 0.3379, 0.1701, 0.1649], ["C", "4a", 0.3517, 0.2551, 0.7233], ["C", "4a", 0.3787, 0.0989, 0.7349], ["C", "4a", 0.4008, 0.3751, 0.7773], ["C", "4a", 0.4565, 0.0611, 0.8068], ["C", "4a", 0.4792, 0.3366, 0.8455], ["H", "4a", 0.0192, 0.384, 0.5818], ["H", "4a", 0.0462, 0.0965, 0.0471], ["H", "4a", 0.0573, 0.1294, 0.7904], ["H", "4a", 0.0695, 0.4695, 0.0342], ["H", "4a", 0.1219, 0.0107, 0.2625], ["H", "4a", 0.1261, 0.4037, 0.6021], ["H", "4a", 0.1483, 0.1021, 0.8638], ["H", "4a", 0.1643, 0.4846, 0.8633], ["H", "4a", 0.1769, 0.3588, 0.2971], ["H", "4a", 0.23, 0.3869, 0.4146], ["H", "4a", 0.2392, 0.3267, 0.1094], ["H", "4a", 0.24, 0.176, 0.0342], ["H", "4a", 0.2826, 0.0417, 0.6173], ["H", "4a", 0.2973, 0.2788, 0.6766], ["H", "4a", 0.3168, 0.3021, 0.0197], ["H", "4a", 0.3817, 0.4817, 0.7664], ["H", "4a", 0.4611, 0.3731, 0.4638], ["H", "4a", 0.4617, 0.4826, 0.0458], ["H", "4a", 0.4736, 0.0449, 0.3193], ["O", "4a", 0.1807, 0.1239, 0.5254], ["O", "4a", 0.3927, 0.2419, 0.2285], ["N", "4a", 0.1111, 0.1661, 0.4608], ["N", "4a", 0.3274, 0.0132, 0.1686]]}}, "values": {"formation_energy_eV_per_atom": -0.161, "energy_above_hull_meV_per_atom": 173, "cohesive_energy_eV_per_atom": 4.69, "band_gap_eV": 2.05, "gap_is_direct": false, "least_direct_gap_eV": 2.93, "density_g_per_cm3": 1.27, "volume_Å3_per_atom": 8.74, "magnetic_order": "ferromagnetic", "kind_of_order_is_decided_in_this_method": false, "net_moment_μB_per_formula_unit": 1.0, "covalent_groups_of_non_metals_per_formula_unit": {"C14H19N2O2": 1}, "dimensions_of_bonding": 0, "is_polar": true, "nearest_neighbours_Å": {"H–N": 1.02, "C–H": 1.08, "C–O": 1.23, "O–N": 1.27, "C–N": 1.36, "C–C": 1.39}, "neighbours": {"C1, C4, C6, C7 and C8": "3 H at 1.09 Å and 1 C at 1.51 to 1.53 Å", "C2 and C14": "3 C at 1.39 to 1.50 Å", "C3 and C5": "1 N at 1.49 Å and 3 C at 1.50 to 1.53 Å", "C9": "1 O at 1.23 Å, 1 N at 1.36 Å and 1 C at 1.51 Å", "C10, C12 and C13": "1 H at 1.08 to 1.09 Å and 2 C at 1.39 to 1.40 Å (C–C–C 118 to 121°)", "C11": "1 N at 1.40 Å and 2 C at 1.40 Å", "H1, H2, H3, H4, H5, H6, H7, H8, H9, H10, H11, H12, H14, H15, H16, H17, H18 and H19": "1 C at 1.08 to 1.09 Å", "H13": "1 N at 1.02 Å, facing 1 O at 1.85 Å (N–H···O 173°)", "O1": "1 N at 1.27 Å", "O2": "1 C at 1.23 Å", "N1": "1 O at 1.27 Å and 2 C at 1.49 Å", "N2": "1 H at 1.02 Å and 2 C at 1.36 and 1.40 Å (C–N–C 129°)"}, "lowest_mixture_of_other_formulas": [{"formula": "NH3·H2O", "space_group": "Pbca", "share_of_atoms": 0.378, "formation_energy_eV_per_atom": -0.675}, {"formula": "C", "share_of_atoms": 0.318}, {"formula": "CH4", "space_group": "I-43m", "share_of_atoms": 0.304, "formation_energy_eV_per_atom": -0.258, "structure_is_from": "the Materials Project"}], "energy_above_that_mixture_meV_per_atom": 173}, "measured": ["Measured at 295 K: a = 14.325 Å, b = 8.536 Å, c = 11.513 Å and β = 91.56° (Acta Crystallographica E, 2001; COD 2200538). The relaxed volume is 8.0% smaller. In the measured cell, the relaxed fractional coordinates put every atom but H within 0.17 Å of its measured place, and every H within 0.82 Å. A measured place of H is often rough, above all where it was found with X-rays, which hardly see H and put it too near the atom that it is bonded to."], "notes_on_the_results": {"notes": ["DFT reaches this structure both by itself and after a learned potential has taken the relaxation's first steps. No distortion of lower symmetry was looked for, except any that an order of spins or orbitals brings, so the crystal may be unstable against one.", "Its volume ends 8% smaller than in the measured structure from which it began. The calculation leaves out thermal and zero-point expansion.", "The strongest bonds, judged by their lengths, form separate C₁₄H₁₉O₂N₂ groups, and the shortest contact between those is H–O at 1.85 Å. Between atoms other than H it is O–N at 2.86 Å.", "The magnetic order is undecided, since the lowest states are too close to rank with confidence.", "The gap depends on the order: in r²SCAN+rVV10 and on the same k-points, another state, with opposed spins and no net moment, has a gap that is 0.06 eV wider.", "The band gap runs from the top of the valence bands at the zone-boundary point k = (0.5, 0.5, 0) in the majority spin to the bottom of the conduction bands at Γ in the other. The least direct gap within one spin lies at the zone-boundary point k = (1, 0, 0). Here k is in the reciprocal axes of the conventional cell.", "Where a spin is spread over several atoms, as here, the gap in r²SCAN+rVV10 was typically about half of HSE06's in our tests."]}, "run_times": {"relaxation_and_ground_state": ["The learned potential PET-MAD, first guess at the structure, which DFT may not use (74 atoms): 59 s on 4 vCPUs (AMD EPYC).", "r²SCAN+rVV10 single point, 9 runs: from 8 s (74 atoms, 16 k-points, light settings) to 22 s (74 atoms, 18 k-points, spin-polarised) on 16 vCPUs, summing to 2.5 min.", "r²SCAN+rVV10 relaxation, 5 runs (74 atoms, spin-polarised): from 25 s (18 k-points, 2 steps) to 84 s (18 k-points, 13 steps) on 16 vCPUs, summing to 5.3 min.", "r²SCAN+rVV10 single point with band energies, 2 runs (74 atoms, 60 k-points, spin-polarised): 71 s (bands at 29 k-points) and 90 s (bands at 52 k-points) on 16 vCPUs (AMD EPYC).", "Together these used 2.9 vCPU-hours."]}}